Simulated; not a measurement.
{"formula": "RbIO4", "space_group": "I4_1/a", "property": "point defect", "of": {"defect": "Sm on Rb's site"}, "method": {"name": "r²SCAN supercell at one k-point, searched from several starting structures in PBEsol, corrected for its size, and set against HSE06's band edges, with the 4f electrons of Sm held in the core, as many as Sm³⁺ has", "program": "VASP 6.6.1, with our DFT code for the band edges and the permittivity, and pydefect 0.10.1 for the correction", "known_error": "This sort of defect wasn't checked systematically, but donors' levels deeper than 0.1 eV were 0.4 eV from measured ones on average, and anion vacancies' 0.6 eV; any level at which the 4f shell of Sm gains or loses an electron is missing, and so is any charge that needs one; formation energies were 0.5 eV off for Schottky and Frenkel pairs, nearly all in halides, and a like calculation of neutral oxygen vacancies was 0.8 eV off."}, "notes": ["Charges from +2 to 0 were calculated, in a supercell of 60 atoms whose images lie 11.4 Å apart. There, at one mean-value k-point, away from Γ, VASP relaxed eight defect structures with PBEsol, and then, with r²SCAN, the best at each charge that the defect held. A relaxation stops, often at its first step in the second functional, once it is predicted to gain under 4 meV more in the first or 8 meV in the second, and that gain is counted. One that runs out of steps may have up to 50 meV left. The size correction (after Kumagai and Oba) uses a static permittivity of 4.9 to 5.6 by axis.", "The remaining notes are on the crystal's structure and ground state.", "The gap in r²SCAN is typically 20 to 30% too narrow, by our tests."], "caution": "Some of these results are doubtful; see the notes after them.", "values": {"stable_charges": null, "transition_levels": null, "formation_energy_with_fermi_level_at_valence_band_top_eV": null, "formation_energy_with_fermi_level_in_mid_gap_eV": null}, "structure": {"origin_choice": 2, "cell": {"a": 5.954, "c": 12.894}, "sites": [["Rb", "4a", 0, 0.25, 0.125], ["I", "4b", 0, 0.25, 0.625], ["O", "16f", 0.1263, 0.0386, 0.7027]], "relaxed_in": "r²SCAN", "starting_structure": "a measured one from the Crystallography Open Database"}, "ground_state": {"method": "r²SCAN", "program": "our DFT code", "energy_above_hull_meV_per_atom": 93, "magnetic_order": "none"}, "notes_on_the_results": {"notes": ["The band edges are HSE06's, by our DFT code, 4.6 eV apart. Aligned by the mean electrostatic potential, HSE06's valence-band top lies 0.85 eV below r²SCAN's, and its conduction-band bottom 0.45 eV above r²SCAN's, whose gap is 3.27 eV with the supercell's settings. These values leave out spin–orbit coupling, which hardly changes the ground state's gap. Unless it is said below, a deep level stays put while those edges move, so its depth changes by that edge's shift.", "The defect's levels aren't settled, since at a charge of +2 and 0 the whole cell rearranged. Started from the same rearrangement, the perfect supercell gains nothing that matters in PBEsol, so the rearrangement is the defect's own, and reaches too far for this cell.", "These further numbers aren't settled. A state at a charge of +2 isn't counted, since the whole cell rearranged. r²SCAN has only that state, and so no level. The formation energy in mid-gap is then 0.92 eV, under the conditions of growth that favour the defect most."]}, "run_times": {"this_property": ["Our DFT code, r²SCAN single point (12 atoms, 36 k-points): 10 s on 4 vCPUs (Intel Xeon).", "Our DFT code, HSE06 single point with band energies (12 atoms, 32 k-points, bands at 1 k-point): 41 s on 16 vCPUs (Intel Xeon).", "Our DFT code, r²SCAN single point with band energies (12 atoms, 75 k-points, bands at 4 k-points): 18 s on 4 vCPUs (Intel Xeon).", "Our DFT code, r²SCAN DFPT Γ-point phonons, permittivity and Born charges with their ground state (12 atoms, 36 k-points, further k-points of its own for the field's response): 31 s on 16 vCPUs (Intel Xeon).", "pydefect, finite-size charge corrections, 4 runs: 2 to 3 s each on 4 vCPUs (Intel Xeon), summing to 10 s.", "Its runs, timed or not, include those on the perfect crystal, and any on an element, but not those behind its hull of competing phases."]}}